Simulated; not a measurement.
{"material": "monolayer ZrS₂ on HfTe₂", "family": "contacts to monolayer semiconductors", "design": {"channel": "ZrS2", "contact": "HfTe2", "face": null}, "system": "monolayer ZrS₂ on HfTe₂", "channel": "ZrS₂", "contact": "HfTe₂", "contact_structure": "1T", "contact_face": "(0001)", "method": "One unstrained sheet on a slab of the contact, relaxed in r²SCAN+rVV10 by our DFT code, with 0.1 eV of Gaussian smearing, from a structure that the learned potential PET-MAD had chosen and relaxed. The free sheet's HSE06 band edges, with spin–orbit shifts from r²SCAN in VASP, are placed by the electrostatic potential at the sheet's innermost atoms. The values are the cells' weighted mean.", "check_against_measurements": {"summary": "Against published spectra of 18 monolayers on clean conductors (such as those of Bruix et al.), hole barriers were 0.20 eV off (root mean square, and 0.64 at worst), and the change from one channel to another 0.13 eV off, while three monolayer transistors' electron barriers (Xing et al. and Liu et al.) were 0.16 to 0.63 eV under the calculated ones. The change from one contact to another is much less sure: in those spectra it was 0.23 eV off, no better than predicting no change (0.20), and in devices, mostly of thicker flakes that were calculated as one sheet, it was 0.34 eV off against 0.42, a gain that rests on one laboratory's series, with only 5 of 14 large calculated changes measured at half their size or more. One more measured contact gave no result, as its relaxation didn't settle. A later comparison, with one spectrum each of MoSSe, WSSe, PtTe₂, phosphorene, arsenene and PbI₂ (such as that of Sakano et al.), was worse: their hole barriers were 0.38 eV off (0.73 for phosphorene), and a change of channel 0.41 eV, against 0.73 for predicting none. Beyond those, only the dichalcogenides of Mo and W, PtSe₂, InSe and GaSe were compared. The other properties, the metallic compounds and most of the other contacts weren't.", "properties": {"electron barrier": {"bar": "missed, with an error of 0.23 eV in a change of contact in spectra, against 0.20 for predicting no change, though it met the bar in devices and, over all the spectra, for a change of channel", "least_change_taken_as_resolved": "0.45 eV"}, "hole barrier": {"bar": "missed, with an error of 0.23 eV in a change of contact in spectra, against 0.20 for predicting no change, though it met the bar in devices and, over all the spectra, for a change of channel", "least_change_taken_as_resolved": "0.45 eV"}}, "failed": {"a barrier's change between two contacts, against spectra": "an error in a change of 0.23 eV, against a bar of 0.40 and 0.20 for predicting no change, though it beat that against devices"}}, "limits": "This is an ideal, clean and static contact to an undoped sheet, unlike a metal that is evaporated straight onto one. The free sheet's edges are moved rigidly, which leaves out the contact's screening of the gap and the mixing of their states. Barriers read from transistors can be far lower. Only pure Fe, Co and Ni have spin, and no charge density wave is looked for, though a contact's free top layer can relax into one. The sheet can shift one thin slab's work function by up to about 0.3 eV.", "definitions": "The electron barrier is the sheet's conduction edge less the Fermi level, and the hole barrier the Fermi level less its valence edge. The spacing is between the two facing planes of atoms. The work of separation parts the two without letting either relax.", "free_sheet": {"structure": "1T", "lattice_A": [3.678, 3.678], "ionisation_energy_eV": 7.059, "electron_affinity_eV": 5.073}, "values": {"electron_barrier_eV": 0.266, "hole_barrier_eV": 1.72, "work_function_of_slab_underside_eV": 4.891, "vacuum_level_change_on_adding_sheet_eV": 0.432, "rigid_work_of_separation_J_per_m2": 0.238, "spacing_between_outer_planes_A": 3.455}, "cells": [{"contact_thickness": "2 layers", "contact_strains": [0.0082, 0.0082], "area_A2": 222.61, "weight": 0.819, "values": {"electron_barrier_eV": 0.267, "hole_barrier_eV": 1.719, "work_function_of_slab_underside_eV": 4.918, "vacuum_level_change_on_adding_sheet_eV": 0.408, "rigid_work_of_separation_J_per_m2": 0.234, "spacing_between_outer_planes_A": 3.457}, "largest_force_eV_per_A": 0.005, "structure_from_learned_potential": {"cell_A": [[-1.839, -15.927, 0.0], [12.873, -9.556, 0.0], [0.0, 0.0, 30.681]], "symbols": ["Zr", "S", "S", "Zr", "S", "S", "Zr", "S", "S", "Zr", "S", "S", "Zr", "S", "S", "Zr", "S", "S", "Zr", "S", "S", "Zr", "S", "S", "Zr", "S", "S", "Zr", "S", "S", "Zr", "S", "S", "Zr", "S", "S", "Zr", "S", "S", "Zr", "S", "S", "Zr", "S", "S", "Zr", "S", "S", "Zr", "S", "S", "Zr", "S", "S", "Zr", "S", "S", "Te", "Te", "Te", "Te", "Te", "Te", "Te", "Te", "Te", "Te", "Te", "Te", "Te", "Te", "Te", "Te", "Hf", "Hf", "Hf", "Hf", "Hf", "Hf", "Hf", "Hf", "Hf", "Hf", "Hf", "Hf", "Hf", "Hf", "Hf", "Hf", "Te", "Te", "Te", "Te", "Te", "Te", "Te", "Te", "Te", "Te", "Te", "Te", "Te", "Te", "Te", "Te", "Te", "Te", "Te", "Te", "Te", "Te", "Te", "Te", "Te", "Te", "Te", "Te", "Te", "Te", "Te", "Te", "Hf", "Hf", "Hf", "Hf", "Hf", "Hf", "Hf", "Hf", "Hf", "Hf", "Hf", "Hf", "Hf", "Hf", "Hf", "Hf", "Te", "Te", "Te", "Te", "Te", "Te", "Te", "Te", "Te", "Te", "Te", "Te", "Te", "Te", "Te", "Te"], "positions_A": [[4.594, -32.404, 22.245], [4.587, -30.277, 23.68], [6.433, -31.335, 20.822], [2.758, -29.214, 22.235], [2.757, -27.087, 23.66], [4.617, -28.157, 20.802], [0.918, -26.034, 22.222], [0.912, -23.918, 23.678], [2.754, -24.957, 20.792], [10.118, -35.588, 22.247], [10.116, -33.461, 23.677], [11.95, -34.519, 20.781], [8.276, -32.406, 22.246], [8.292, -30.278, 23.677], [10.115, -31.347, 20.78], [6.439, -29.217, 22.276], [6.439, -27.076, 23.674], [8.271, -28.167, 20.792], [4.598, -26.032, 22.229], [4.612, -23.913, 23.675], [6.439, -24.968, 20.767], [2.76, -22.85, 22.277], [2.766, -20.71, 23.681], [4.589, -21.798, 20.802], [0.922, -19.659, 22.25], [0.922, -17.528, 23.668], [2.767, -18.604, 20.785], [11.952, -32.402, 22.247], [11.949, -30.271, 23.67], [13.802, -31.337, 20.825], [10.118, -29.22, 22.222], [10.114, -27.094, 23.659], [11.964, -28.154, 20.776], [8.276, -26.034, 22.228], [8.264, -23.912, 23.675], [10.11, -24.953, 20.801], [6.439, -22.847, 22.228], [6.442, -20.72, 23.66], [8.292, -21.783, 20.793], [4.603, -19.664, 22.233], [4.594, -17.536, 23.667], [6.434, -18.593, 20.776], [2.759, -16.477, 22.229], [2.764, -14.353, 23.668], [4.601, -15.404, 20.785], [0.922, -13.295, 22.247], [0.928, -11.162, 23.669], [2.758, -12.235, 20.776], [11.952, -26.036, 22.232], [11.962, -23.916, 23.68], [13.787, -24.972, 20.784], [10.113, -22.848, 22.277], [10.11, -20.706, 23.678], [11.954, -21.792, 20.824], [8.276, -19.66, 22.223], [8.275, -17.542, 23.669], [10.125, -18.597, 20.781], [8.28, -19.114, 17.361], [5.065, -16.731, 17.361], [1.849, -14.325, 17.362], [-1.381, -11.938, 17.336], [8.746, -15.127, 17.335], [5.511, -12.748, 17.35], [2.306, -10.349, 17.362], [-0.916, -7.962, 17.369], [9.194, -11.145, 17.364], [5.987, -8.755, 17.364], [2.761, -6.376, 17.335], [-0.46, -3.98, 17.361], [9.659, -7.173, 17.363], [6.44, -4.765, 17.352], [3.213, -2.386, 17.362], [0.015, -0.004, 17.352], [9.668, -17.267, 15.632], [6.44, -14.873, 15.632], [3.222, -12.476, 15.627], [0.014, -10.081, 15.632], [10.125, -13.266, 15.63], [6.902, -10.887, 15.638], [3.693, -8.505, 15.632], [0.457, -6.109, 15.631], [10.584, -9.296, 15.638], [7.365, -6.903, 15.638], [4.145, -4.509, 15.633], [0.926, -2.133, 15.627], [9.194, -21.242, 15.63], [5.99, -18.849, 15.626], [2.766, -16.461, 15.643], [-0.446, -14.075, 15.635], [7.363, -16.986, 13.89], [4.138, -14.601, 13.893], [0.922, -12.207, 13.892], [10.581, -19.377, 13.89], [7.818, -13.002, 13.896], [4.606, -10.616, 13.89], [1.385, -8.224, 13.891], [11.036, -15.394, 13.89], [8.28, -9.023, 13.896], [5.065, -6.633, 13.896], [1.843, -4.247, 13.891], [11.497, -11.408, 13.889], [6.899, -20.971, 13.889], [3.681, -18.573, 13.893], [0.469, -16.191, 13.894], [10.119, -23.361, 13.897], [8.276, -19.112, 10.468], [5.057, -16.723, 10.468], [1.839, -14.334, 10.468], [-1.379, -11.945, 10.468], [8.736, -15.13, 10.468], [5.517, -12.741, 10.468], [2.299, -10.352, 10.468], [-0.92, -7.963, 10.468], [9.195, -11.149, 10.468], [5.977, -8.76, 10.468], [2.759, -6.371, 10.468], [-0.46, -3.982, 10.468], [9.655, -7.167, 10.468], [6.437, -4.778, 10.468], [3.218, -2.389, 10.468], [0.0, 0.0, 10.468], [9.655, -17.254, 8.738], [6.437, -14.865, 8.738], [3.218, -12.476, 8.738], [0.0, -10.087, 8.738], [10.115, -13.272, 8.738], [6.896, -10.883, 8.738], [3.678, -8.494, 8.738], [0.46, -6.105, 8.738], [10.575, -9.291, 8.738], [7.356, -6.902, 8.738], [4.138, -4.513, 8.738], [0.92, -2.124, 8.738], [9.195, -21.236, 8.738], [5.977, -18.847, 8.738], [2.759, -16.458, 8.738], [-0.46, -14.069, 8.738], [7.356, -16.988, 7.0], [4.138, -14.6, 7.0], [0.92, -12.21, 7.0], [10.575, -19.378, 7.0], [7.816, -13.007, 7.0], [4.598, -10.618, 7.0], [1.379, -8.229, 7.0], [11.034, -15.396, 7.0], [8.276, -9.025, 7.0], [5.057, -6.636, 7.0], [1.839, -4.247, 7.0], [11.494, -11.414, 7.0], [6.896, -20.97, 7.0], [3.678, -18.581, 7.0], [0.46, -16.192, 7.0], [10.115, -23.359, 7.0]]}, "structure_after_dft": {"cell_A": [[-1.839, -15.927, 0.0], [12.873, -9.556, 0.0], [0.0, 0.0, 30.681]], "symbols": ["Zr", "S", "S", "Zr", "S", "S", "Zr", "S", "S", "Zr", "S", "S", "Zr", "S", "S", "Zr", "S", "S", "Zr", "S", "S", "Zr", "S", "S", "Zr", "S", "S", "Zr", "S", "S", "Zr", "S", "S", "Zr", "S", "S", "Zr", "S", "S", "Zr", "S", "S", "Zr", "S", "S", "Zr", "S", "S", "Zr", "S", "S", "Zr", "S", "S", "Zr", "S", "S", "Te", "Te", "Te", "Te", "Te", "Te", "Te", "Te", "Te", "Te", "Te", "Te", "Te", "Te", "Te", "Te", "Hf", "Hf", "Hf", "Hf", "Hf", "Hf", "Hf", "Hf", "Hf", "Hf", "Hf", "Hf", "Hf", "Hf", "Hf", "Hf", "Te", "Te", "Te", "Te", "Te", "Te", "Te", "Te", "Te", "Te", "Te", "Te", "Te", "Te", "Te", "Te", "Te", "Te", "Te", "Te", "Te", "Te", "Te", "Te", "Te", "Te", "Te", "Te", "Te", "Te", "Te", "Te", "Hf", "Hf", "Hf", "Hf", "Hf", "Hf", "Hf", "Hf", "Hf", "Hf", "Hf", "Hf", "Hf", "Hf", "Hf", "Hf", "Te", "Te", "Te", "Te", "Te", "Te", "Te", "Te", "Te", "Te", "Te", "Te", "Te", "Te", "Te", "Te"], "positions_A": [[4.597, -32.402, 22.213], [4.594, -30.277, 23.652], [6.432, -31.338, 20.782], [2.762, -29.213, 22.206], [2.76, -27.088, 23.636], [4.614, -28.154, 20.768], [0.921, -26.031, 22.194], [0.914, -23.914, 23.645], [2.756, -24.962, 20.758], [10.12, -35.584, 22.202], [10.118, -33.463, 23.644], [11.954, -34.519, 20.746], [8.28, -32.403, 22.202], [8.29, -30.281, 23.646], [10.116, -31.344, 20.746], [6.442, -29.215, 22.226], [6.441, -27.082, 23.647], [8.275, -28.162, 20.759], [4.601, -26.028, 22.196], [4.608, -23.912, 23.646], [6.44, -24.968, 20.74], [2.761, -22.847, 22.225], [2.766, -20.716, 23.652], [4.594, -21.795, 20.767], [0.923, -19.655, 22.212], [0.925, -17.531, 23.644], [2.768, -18.601, 20.755], [11.955, -32.4, 22.202], [11.951, -30.274, 23.642], [13.8, -31.333, 20.782], [10.12, -29.216, 22.195], [10.115, -27.096, 23.637], [11.964, -28.15, 20.75], [8.277, -26.03, 22.197], [8.27, -23.91, 23.647], [10.111, -24.956, 20.768], [6.441, -22.846, 22.196], [6.444, -20.722, 23.636], [8.288, -21.782, 20.759], [4.603, -19.66, 22.205], [4.595, -17.537, 23.644], [6.434, -18.593, 20.75], [2.762, -16.474, 22.192], [2.764, -14.355, 23.644], [4.601, -15.404, 20.756], [0.926, -13.291, 22.212], [0.928, -11.162, 23.641], [2.761, -12.234, 20.75], [11.955, -26.031, 22.205], [11.96, -23.913, 23.652], [13.789, -24.972, 20.755], [10.117, -22.843, 22.226], [10.116, -20.71, 23.646], [11.96, -21.79, 20.782], [8.279, -19.657, 22.195], [8.279, -17.542, 23.642], [10.124, -18.597, 20.746], [8.276, -19.115, 17.307], [5.064, -16.733, 17.308], [1.848, -14.326, 17.308], [-1.386, -11.941, 17.287], [8.746, -15.124, 17.287], [5.508, -12.746, 17.296], [2.305, -10.353, 17.307], [-0.917, -7.964, 17.32], [9.192, -11.144, 17.308], [5.986, -8.757, 17.308], [2.762, -6.38, 17.287], [-0.459, -3.978, 17.307], [9.656, -7.174, 17.307], [6.44, -4.766, 17.297], [3.21, -2.388, 17.308], [0.013, -0.006, 17.296], [9.661, -17.259, 15.58], [6.436, -14.867, 15.577], [3.217, -12.474, 15.565], [0.005, -10.081, 15.58], [10.12, -13.265, 15.571], [6.898, -10.883, 15.578], [3.685, -8.5, 15.571], [0.455, -6.106, 15.58], [10.577, -9.291, 15.578], [7.358, -6.901, 15.578], [4.14, -4.508, 15.577], [0.922, -2.127, 15.565], [9.19, -21.236, 15.571], [5.982, -18.844, 15.565], [2.761, -16.458, 15.586], [-0.454, -14.07, 15.576], [7.363, -16.987, 13.842], [4.138, -14.605, 13.843], [0.919, -12.207, 13.842], [10.578, -19.376, 13.844], [7.816, -13.005, 13.845], [4.603, -10.618, 13.838], [1.38, -8.229, 13.844], [11.037, -15.397, 13.844], [8.278, -9.025, 13.844], [5.062, -6.635, 13.844], [1.84, -4.251, 13.842], [11.495, -11.411, 13.838], [6.897, -20.973, 13.838], [3.677, -18.577, 13.843], [0.468, -16.191, 13.843], [10.117, -23.362, 13.845], [8.276, -19.112, 10.558], [5.057, -16.723, 10.558], [1.839, -14.334, 10.558], [-1.379, -11.945, 10.558], [8.736, -15.13, 10.558], [5.517, -12.741, 10.558], [2.299, -10.352, 10.558], [-0.92, -7.963, 10.558], [9.195, -11.149, 10.558], [5.977, -8.76, 10.558], [2.759, -6.371, 10.558], [-0.46, -3.982, 10.558], [9.655, -7.167, 10.558], [6.437, -4.778, 10.558], [3.218, -2.389, 10.558], [0.0, 0.0, 10.558], [9.655, -17.254, 8.83], [6.437, -14.865, 8.83], [3.218, -12.476, 8.83], [0.0, -10.087, 8.83], [10.115, -13.272, 8.83], [6.896, -10.883, 8.83], [3.678, -8.494, 8.83], [0.46, -6.105, 8.83], [10.575, -9.291, 8.83], [7.356, -6.902, 8.83], [4.138, -4.513, 8.83], [0.92, -2.124, 8.83], [9.195, -21.236, 8.83], [5.977, -18.847, 8.83], [2.759, -16.458, 8.83], [-0.46, -14.069, 8.83], [7.356, -16.988, 7.097], [4.138, -14.6, 7.097], [0.92, -12.21, 7.097], [10.575, -19.378, 7.097], [7.816, -13.007, 7.097], [4.598, -10.618, 7.097], [1.379, -8.229, 7.097], [11.034, -15.396, 7.097], [8.276, -9.025, 7.097], [5.057, -6.636, 7.097], [1.839, -4.247, 7.097], [11.494, -11.414, 7.097], [6.896, -20.97, 7.097], [3.678, -18.581, 7.097], [0.46, -16.192, 7.097], [10.115, -23.359, 7.097]]}}, {"contact_thickness": "2 layers", "contact_strains": [-0.0371, -0.0371], "area_A2": 152.31, "weight": 0.181, "values": {"electron_barrier_eV": 0.259, "hole_barrier_eV": 1.727, "work_function_of_slab_underside_eV": 4.772, "vacuum_level_change_on_adding_sheet_eV": 0.54, "rigid_work_of_separation_J_per_m2": 0.253, "spacing_between_outer_planes_A": 3.45}, "largest_force_eV_per_A": 0.01, "structure_from_learned_potential": {"cell_A": [[-3.678, 12.741, 0.0], [-9.195, -9.556, 0.0], [0.0, 0.0, 31.078]], "symbols": ["Zr", "S", "S", "Zr", "S", "S", "Zr", "S", "S", "Zr", "S", "S", "Zr", "S", "S", "Zr", "S", "S", "Zr", "S", "S", "Zr", "S", "S", "Zr", "S", "S", "Zr", "S", "S", "Zr", "S", "S", "Zr", "S", "S", "Zr", "S", "S", "Te", "Te", "Te", "Te", "Te", "Te", "Te", "Te", "Te", "Te", "Te", "Te", "Hf", "Hf", "Hf", "Hf", "Hf", "Hf", "Hf", "Hf", "Hf", "Hf", "Hf", "Hf", "Te", "Te", "Te", "Te", "Te", "Te", "Te", "Te", "Te", "Te", "Te", "Te", "Te", "Te", "Te", "Te", "Te", "Te", "Te", "Te", "Te", "Te", "Te", "Te", "Hf", "Hf", "Hf", "Hf", "Hf", "Hf", "Hf", "Hf", "Hf", "Hf", "Hf", "Hf", "Te", "Te", "Te", "Te", "Te", "Te", "Te", "Te", "Te", "Te", "Te", "Te"], "positions_A": [[-15.57, -0.54, 22.579], [-15.574, 1.58, 24.022], [-13.702, 0.531, 21.173], [-17.406, 2.639, 22.586], [-17.391, 4.765, 24.019], [-15.556, 3.7, 21.131], [-19.239, 5.824, 22.606], [-19.246, 7.963, 24.017], [-17.413, 6.886, 21.13], [-13.729, 2.647, 22.611], [-13.73, 4.785, 24.019], [-11.863, 3.692, 21.171], [-15.566, 5.826, 22.574], [-15.58, 7.944, 24.02], [-13.727, 6.903, 21.132], [-17.408, 9.013, 22.584], [-17.438, 11.128, 24.038], [-15.566, 10.105, 21.177], [-11.887, 5.827, 22.582], [-11.881, 7.947, 24.022], [-10.048, 6.887, 21.119], [-13.732, 9.008, 22.614], [-13.73, 11.118, 24.078], [-11.909, 10.09, 21.175], [-15.572, 12.199, 22.67], [-15.582, 14.342, 24.075], [-13.728, 13.259, 21.235], [-8.207, 5.826, 22.574], [-8.21, 7.952, 24.006], [-6.366, 6.897, 21.119], [-10.052, 9.008, 22.584], [-10.023, 11.12, 24.04], [-8.217, 10.078, 21.123], [-11.888, 12.192, 22.666], [-11.866, 14.335, 24.073], [-10.071, 13.244, 21.173], [-13.723, 15.384, 22.662], [-13.721, 17.543, 24.034], [-11.889, 16.42, 21.166], [0.003, -0.008, 17.713], [-1.808, 6.367, 17.712], [-2.743, 2.656, 17.724], [-3.664, -1.056, 17.727], [-4.582, -4.775, 17.741], [-4.578, 9.014, 17.717], [-5.499, 5.309, 17.729], [-6.424, 1.611, 17.712], [-7.33, -2.11, 17.716], [-8.262, -5.838, 17.729], [-9.194, 4.254, 17.72], [-10.101, 0.534, 17.69], [-2.134, 0.527, 15.908], [-3.961, 6.888, 15.911], [-4.881, 3.188, 15.908], [-5.8, -0.526, 15.909], [-6.719, -4.252, 15.922], [-6.728, 9.549, 15.921], [-7.645, 5.84, 15.923], [-8.564, 2.131, 15.901], [-9.474, -1.601, 15.9], [-10.398, -5.321, 15.909], [-11.332, 4.775, 15.912], [-12.252, 1.054, 15.899], [-5.207, 11.149, 14.085], [-3.353, 4.78, 14.082], [-4.277, 1.07, 14.081], [-5.195, -2.653, 14.094], [-9.792, 6.376, 14.095], [-6.118, 7.435, 14.095], [-7.032, 3.732, 14.086], [-7.949, 0.007, 14.082], [-8.866, -3.721, 14.086], [-9.796, -7.432, 14.082], [-10.718, 2.662, 14.083], [-11.634, -1.065, 14.083], [0.0, 0.0, 10.628], [-1.839, 6.371, 10.628], [-2.759, 2.654, 10.628], [-3.678, -1.062, 10.628], [-4.598, -4.778, 10.628], [-4.598, 9.025, 10.628], [-5.517, 5.309, 10.628], [-6.437, 1.593, 10.628], [-7.356, -2.124, 10.628], [-8.276, -5.84, 10.628], [-9.195, 4.247, 10.628], [-10.115, 0.531, 10.628], [-2.146, 0.531, 8.814], [-3.985, 6.902, 8.814], [-4.904, 3.185, 8.814], [-5.824, -0.531, 8.814], [-6.743, -4.247, 8.814], [-6.743, 9.556, 8.814], [-7.663, 5.84, 8.814], [-8.582, 2.124, 8.814], [-9.502, -1.593, 8.814], [-10.421, -5.309, 8.814], [-11.341, 4.778, 8.814], [-12.26, 1.062, 8.814], [-5.211, 11.149, 7.0], [-3.372, 4.778, 7.0], [-4.291, 1.062, 7.0], [-5.211, -2.654, 7.0], [-9.808, 6.371, 7.0], [-6.13, 7.432, 7.0], [-7.05, 3.716, 7.0], [-7.969, 0.0, 7.0], [-8.889, -3.716, 7.0], [-9.808, -7.432, 7.0], [-10.728, 2.654, 7.0], [-11.647, -1.062, 7.0]]}, "structure_after_dft": {"cell_A": [[-3.678, 12.741, 0.0], [-9.195, -9.556, 0.0], [0.0, 0.0, 31.078]], "symbols": ["Zr", "S", "S", "Zr", "S", "S", "Zr", "S", "S", "Zr", "S", "S", "Zr", "S", "S", "Zr", "S", "S", "Zr", "S", "S", "Zr", "S", "S", "Zr", "S", "S", "Zr", "S", "S", "Zr", "S", "S", "Zr", "S", "S", "Zr", "S", "S", "Te", "Te", "Te", "Te", "Te", "Te", "Te", "Te", "Te", "Te", "Te", "Te", "Hf", "Hf", "Hf", "Hf", "Hf", "Hf", "Hf", "Hf", "Hf", "Hf", "Hf", "Hf", "Te", "Te", "Te", "Te", "Te", "Te", "Te", "Te", "Te", "Te", "Te", "Te", "Te", "Te", "Te", "Te", "Te", "Te", "Te", "Te", "Te", "Te", "Te", "Te", "Hf", "Hf", "Hf", "Hf", "Hf", "Hf", "Hf", "Hf", "Hf", "Hf", "Hf", "Hf", "Te", "Te", "Te", "Te", "Te", "Te", "Te", "Te", "Te", "Te", "Te", "Te"], "positions_A": [[-15.568, -0.537, 22.518], [-15.572, 1.579, 23.97], [-13.706, 0.532, 21.109], [-17.405, 2.643, 22.528], [-17.392, 4.763, 23.971], [-15.558, 3.702, 21.08], [-19.239, 5.828, 22.55], [-19.245, 7.962, 23.97], [-17.413, 6.889, 21.081], [-13.726, 2.65, 22.55], [-13.727, 4.782, 23.97], [-11.865, 3.697, 21.109], [-15.565, 5.83, 22.52], [-15.577, 7.945, 23.973], [-13.727, 6.903, 21.081], [-17.406, 9.018, 22.53], [-17.431, 11.134, 23.985], [-15.568, 10.101, 21.116], [-11.885, 5.83, 22.527], [-11.879, 7.948, 23.971], [-10.047, 6.886, 21.063], [-13.73, 9.013, 22.555], [-13.731, 11.123, 24.018], [-11.908, 10.087, 21.111], [-15.569, 12.205, 22.592], [-15.575, 14.339, 24.014], [-13.724, 13.261, 21.158], [-8.204, 5.831, 22.513], [-8.209, 7.952, 23.955], [-6.365, 6.898, 21.065], [-10.049, 9.011, 22.517], [-10.029, 11.118, 23.984], [-8.214, 10.078, 21.065], [-11.887, 12.196, 22.591], [-11.87, 14.329, 24.014], [-10.066, 13.247, 21.112], [-13.721, 15.388, 22.586], [-13.717, 17.535, 23.98], [-11.885, 16.426, 21.104], [-0.005, -0.011, 17.639], [-1.816, 6.366, 17.637], [-2.75, 2.654, 17.648], [-3.671, -1.057, 17.654], [-4.59, -4.778, 17.673], [-4.585, 9.011, 17.646], [-5.506, 5.306, 17.657], [-6.433, 1.608, 17.639], [-7.34, -2.109, 17.644], [-8.27, -5.841, 17.655], [-9.205, 4.247, 17.648], [-10.109, 0.531, 17.622], [-2.145, 0.53, 15.834], [-3.973, 6.894, 15.839], [-4.894, 3.192, 15.836], [-5.813, -0.522, 15.837], [-6.732, -4.246, 15.854], [-6.739, 9.554, 15.854], [-7.658, 5.843, 15.857], [-8.578, 2.132, 15.829], [-9.487, -1.594, 15.827], [-10.409, -5.314, 15.835], [-11.342, 4.777, 15.839], [-12.26, 1.056, 15.828], [-5.214, 11.142, 14.03], [-3.36, 4.777, 14.026], [-4.285, 1.067, 14.025], [-5.201, -2.657, 14.04], [-9.8, 6.374, 14.041], [-6.127, 7.431, 14.041], [-7.043, 3.728, 14.032], [-7.957, 0.005, 14.023], [-8.87, -3.722, 14.03], [-9.803, -7.435, 14.025], [-10.727, 2.657, 14.024], [-11.641, -1.069, 14.024], [0.0, 0.0, 10.75], [-1.839, 6.371, 10.75], [-2.759, 2.654, 10.75], [-3.678, -1.062, 10.75], [-4.598, -4.778, 10.75], [-4.598, 9.025, 10.75], [-5.517, 5.309, 10.75], [-6.437, 1.593, 10.75], [-7.356, -2.124, 10.75], [-8.276, -5.84, 10.75], [-9.195, 4.247, 10.75], [-10.115, 0.531, 10.75], [-2.146, 0.531, 8.946], [-3.985, 6.902, 8.946], [-4.904, 3.185, 8.946], [-5.824, -0.531, 8.946], [-6.743, -4.247, 8.946], [-6.743, 9.556, 8.946], [-7.663, 5.84, 8.946], [-8.582, 2.124, 8.946], [-9.502, -1.593, 8.946], [-10.421, -5.309, 8.946], [-11.341, 4.778, 8.946], [-12.26, 1.062, 8.946], [-5.211, 11.149, 7.135], [-3.372, 4.778, 7.135], [-4.291, 1.062, 7.135], [-5.211, -2.654, 7.135], [-9.808, 6.371, 7.135], [-6.13, 7.432, 7.135], [-7.05, 3.716, 7.135], [-7.969, 0.0, 7.135], [-8.889, -3.716, 7.135], [-9.808, -7.432, 7.135], [-10.728, 2.654, 7.135], [-11.647, -1.062, 7.135]]}}], "notes_on_the_results": {"notes": ["in the slab's own method the sheet's conduction edge lies at +0.07 eV from the Fermi level, so with 0.1 eV of smearing electrons enter that band and hold the Fermi level there; the electron barrier uses HSE06's edge with its spin–orbit shift, which lies at +0.19 eV from that one"]}, "run_times": ["starting structure from the learned potential PET-MAD, 2 runs (111 to 153 atoms): 31 to 55 s each on 16 vCPUs (AMD EPYC).", "r²SCAN+rVV10 relaxation in our DFT code, 2 runs (111 to 153 atoms): 1,145 to 1,629 s each on 60 vCPUs (AMD EPYC, Intel Xeon).", "r²SCAN+rVV10 single point in our DFT code, 2 runs (111 to 153 atoms): 220 to 317 s each on 60 vCPUs (AMD EPYC, Intel Xeon).", "r²SCAN+rVV10 single points on the whole and its two parts in our DFT code, 2 runs (111 to 153 atoms): 238 to 575 s each on 60 vCPUs (AMD EPYC, Intel Xeon)."]}